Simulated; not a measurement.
{"formula": "Nb2CrIr9", "space_group": "P4/mmm", "property": "magnetocrystalline anisotropy and orbital moments", "method": {"name": "r²SCAN with spin–orbit coupling, in the projected form, by second variation, summed by tetrahedra", "program": "dft", "known_error": "On 20 ferromagnetic metals in our tests, given their measured structures and orders, it had the measured easy direction for 16 and the anisotropy constant within a factor of two for 10, but another order can reverse its sign. r²SCAN has no unique form for spins that can tilt. On 60 random magnets with small cells, in the DFT code but with smearing, older PAW data and coarser k-meshes, the spin–orbit part in its multicollinear form, which we trust less, differed from the projected form's by a median of 21%, and had the other sign for 6. In the projected form, second variation came within 10% of self-consistent runs for 56 of the 58 of those that had both."}, "notes": ["With so heavy an element, second variation can be a third off a self-consistent result.", "The anisotropy is for 0 K, and includes the dipolar energy. We haven't tested the orbital moments against measurements.", "An element's sites are numbered as they come in the structure.", "The remaining notes are on the crystal's structure and ground state.", "r²SCAN puts the magnetic metals Cr, Fe and Co too low in energy beside many of their compounds, so one that has been made can seem unstable, most of all where that element is among its competing phases.", "r²SCAN can give a metal moments that are too large, or that the real one lacks, and can choose the wrong order."], "caution": "The crystal's structure or ground state is in some doubt; see the notes after the results.", "structure": {"cell": {"a": 3.873, "c": 11.603}, "sites": [["Nb", "2g", 0, 0, 0.3299], ["Cr", "1a", 0, 0, 0], ["Ir", "1c", 0.5, 0.5, 0], ["Ir", "2e", 0, 0.5, 0.5], ["Ir", "2h", 0.5, 0.5, 0.332], ["Ir", "4i", 0, 0.5, 0.1628]], "relaxed_in": "r²SCAN", "starting_structure": "a calculated one from the Alexandria database"}, "values": {"anisotropy_constant_MJ_per_m3": 1.81, "anisotropy_energy_meV_per_magnetic_atom": 2.0, "easy_axis": "c", "direction_is_clear_of_the_k_point_error": true, "spin_magnetisation_T": 0.1, "orbital_moments_μB": {"spins along c": {"Nb": -0.01, "Cr": 0.052, "Ir1": 0.08, "Ir2": 0.004, "Ir3": 0.01, "Ir4": 0.042}, "spins along a": {"Nb": -0.013, "Cr": 0.031, "Ir1": 0.063, "Ir2": 0.005, "Ir3": 0.01, "Ir4": 0.043}}}, "ground_state": {"method": "r²SCAN", "program": "dft", "energy_above_hull_meV_per_atom": 28, "magnetic_order": "ferromagnetic", "kind_of_order_is_decided_in_this_method": false}, "notes_on_the_results": {"notes": ["Spin–orbit coupling is added to the collinear state by second variation. In r²SCAN the spin moments within atomic spheres are Nb 0.04, Cr 2.42, Ir1 −0.23, Ir3 −0.06, Ir4 −0.13 μB.", "The easy axis is c. Spins at right angles to it, along a, cost 1.97 meV per magnetic atom more, so K = 1.81 MJ/m³, to within about 0.06 from the k-points and how they are summed.", "In meV per magnetic atom, the energy along a less that along c is made of +1.85 from spin–orbit coupling in second variation with smearing, +0.13 from removing the smearing and −0.02 from the dipolar fields between the atoms (without a sample's shape). Half the change in each element's spin–orbit energy is Nb +0.03, Cr −0.10, Ir +1.23. That splits what two elements cause together equally between them, and would add up to the first part if second order were exact. Here the shares add up to +1.16, which is far from it, so they are at best a rough guide to which element causes the anisotropy.", "Orbital moments are means over a site's atoms, projected on orthogonalised (Löwdin) atomic orbitals, in second variation, and positive where parallel to the atom's spin.", "The anisotropy field 2|K|/M would be 43.6 T and the hardness 14.45, but no field, magnetic hardness or energy product is given as a value where μ₀M is under 0.2 T.", "The dipolar part is summed over the spin density of the run without spin–orbit coupling. It leaves out each atom's field on itself, taking an atom to be all the points that lie nearest to it.", "In its projected form, r²SCAN sees the spin density only along the direction that is being tested, so a tilt of the spins away from that direction has no exchange field.", "The finest k-mesh has 7,776 points. The directions' energies are summed on it by tetrahedra, which have no smearing but converge more slowly with the k-mesh. The density, the spin and orbital moments and the elements' shares have a Gaussian smearing of 0.1 eV. The PAW data and the cutoff, of 627 eV, are the defaults of the DFT code.", "The remaining notes are on the crystal's structure and ground state.", "The magnetic order is undecided, since the lowest states are too close to rank with confidence."]}, "run_times": {"this_property": ["r²SCAN single point (12 atoms, 288 k-points, spin-polarised): 26 s on 8 vCPUs (Intel Xeon).", "NumPy and SciPy, dipolar sum over the spin density: 7 s on 8 vCPUs (Intel Xeon).", "r²SCAN single point with force-theorem magnetic anisotropy, continued from the converged state, 2 runs (12 atoms, 288 k-points, spin-polarised): 3.8 min (2,304-point k-mesh for the non-self-consistent bands) and 8.1 min (7,776-point k-mesh for the non-self-consistent bands) on 8 vCPUs (Intel Xeon).", "Together these used 1.7 vCPU-hours."]}}